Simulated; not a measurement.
{"formula": "Na2TlLaBr6", "space_group": "R3", "property": "spin–orbit splittings at the band edges", "method": {"name": "r²SCAN with spin–orbit coupling", "program": "dft", "known_error": "In our tests on 11 semiconductors with no atom heavier than tellurium, r²SCAN's split-off energies were typically 5% under the measured ones (in Carrier and Wei, arXiv:cond-mat/0403409), while its gaps are usually too narrow, and its spin splittings have had only one test against measurement (Sakano et al., arXiv:1205.3005)."}, "notes": ["The bands, and so the gap, were made self-consistent with spin–orbit coupling, with no atom moved.", "Coordinates of k are in the reciprocal axes of the conventional cell.", "The remaining notes are on the crystal's structure and ground state.", "Without spin–orbit coupling, the gap in r²SCAN+rVV10 of a halide of Tl or Pb is typically about 10% too narrow.", "With spin–orbit coupling a gap in r²SCAN+rVV10 is usually too narrow, so it needn't be nearer the real one than the gap without."], "structure": {"cell": {"a": 7.569, "c": 20.279}, "sites": [["Na", "3a", 0, 0, 0], ["Na", "3a", 0, 0, 0.4873], ["Tl", "3a", 0, 0, 0.2029], ["La", "3a", 0, 0, 0.6834], ["Br", "9b", 0.0119, 0.3494, 0.7518], ["Br", "9b", 0.0138, 0.6046, 0.2537]], "relaxed_in": "r²SCAN+rVV10", "starting_structure": "a calculated one from the Alexandria database"}, "values": {"r²SCAN_gap_without_the_coupling_eV": 3.77, "r²SCAN_gap_with_the_coupling_eV": 3.65, "valence_top_at": "near k = (0.04, 0.04, 1.5)", "conduction_bottom_at": "near k = (0, 0, 1)", "valence_spin_splitting_meV": 11, "valence_spin_splitting_coefficient_α_eV_Å": 0.09, "conduction_spin_splitting_meV": 27, "conduction_spin_splitting_coefficient_α_eV_Å": 0.12}, "ground_state": {"method": "r²SCAN+rVV10", "program": "dft", "energy_above_hull_meV_per_atom": 65, "magnetic_order": "none"}, "notes_on_the_results": {"notes": ["Without the coupling, neither edge is a threefold level that lies clear of the other bands, so no split-off energy is given.", "Spins at the valence edge: the band's two branches lie 11 meV apart. The edge lies 0.069 Å⁻¹ from the zone-boundary point k = (0, 0, 1.5), where time reversal makes them meet, and 2.4 meV higher than the band there. Near that point they part by 2αk, with a linear coefficient α of 0.09 eV Å across [0 0 1] and next to nothing along it. The spins circle round the point at right angles to k, in Rashba's pattern. Their component along any one axis makes up at most 50% of their squared length, with each direction of k weighted by its splitting squared. Rashba's pattern makes up 95% of the spins' squared length, with the same weights.", "Spins at the conduction edge: the band's two branches lie 27 meV apart. The edge lies 0.155 Å⁻¹ from the zone-boundary point k = (0, 0, 1.5), where time reversal makes them meet, and 7.6 meV lower than the band there. Near that point they part by 2αk, with a linear coefficient α of 0.12 eV Å along [0 0 1] and 0.06 across it. The spins keep mostly to one axis, along [0 0 1]. Their component along it makes up 96% of their squared length, with each direction of k weighted by its splitting squared. But the spin–orbit field that splits the branches keeps less to one axis than the spins do, since they follow it more fully along some axes than along others. The field's share, which is the largest α² over the sum of α² along α's three principal axes, is 64%, and counts as the overall share. Rashba's pattern makes up 3% of the spins' squared length, with the same weights."]}, "run_times": {"this_property": ["r²SCAN single point, 2 runs (10 atoms): 14 s (3×3×3 k-mesh) and 32 s (5×5×5 k-mesh) on 4 vCPUs (Intel Xeon).", "r²SCAN single point with band energies, 2 runs (10 atoms, 3×3×3 k-mesh): 28 s (bands at 25 k-points) and 45 s (bands at 52 k-points) on 4 vCPUs (Intel Xeon).", "r²SCAN+SOC single point with band energies (10 atoms, 3×3×3 k-mesh, with a search for the band edges over many further k-points): 40 s on 16 vCPUs (Intel Xeon).", "Together these used 19 vCPU-minutes."]}}